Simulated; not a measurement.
{"formula": "Rb2PbS2", "space_group": "P2_1/c", "property": "effective masses", "method": {"name": "r²SCAN+rVV10 without spin–orbit coupling or phonons, as the bare bands' conductivity masses, averaged over each edge's carriers at 300 K", "program": "The DFT code and BoltzTraP2 26.3.1", "known_error": "In our tests against HSE06 with spin–orbit coupling, r²SCAN's mean masses were 8% off for the electrons of 12 semiconductors and 13% off for the holes of nine, which were mostly too light."}, "notes": ["A carrier's mass is the harmonic mean over directions.", "The distance to the next band is the least at one k-point, among the states within 0.1 eV of the edge.", "A density-of-states mass gives the effective density of states at 300 K, and can lie under the conductivity mass where a band isn't parabolic.", "Spin–orbit coupling on its heavy atoms can change the masses markedly.", "The remaining notes are on the crystal's structure and ground state.", "Without spin–orbit coupling, the gap in r²SCAN+rVV10 of a compound of Pb, Bi or Po can be far wider than the real one, as it is in PbTe and Bi₂Te₃.", "With spin–orbit coupling a gap in r²SCAN+rVV10 is usually too narrow, so it needn't be nearer the real one than the gap without."], "structure": {"cell": {"a": 10.65, "b": 8.289, "c": 8.124, "beta": 105.72}, "sites": [["Rb", "4e", 0.0343, 0.2335, 0.0164], ["Rb", "4e", 0.3157, 0.6482, -0.0036], ["Pb", "4e", 0.357, 0.146, 0.9294], ["S", "4e", 0.1488, 0.5346, 0.2799], ["S", "4e", 0.46, 0.5327, 0.7063]], "relaxed_in": "r²SCAN+rVV10", "starting_structure": "a calculated one from the Open Quantum Materials Database"}, "values": {"electron_mass_mₑ": 0.86, "electron_masses_by_direction_mₑ": {"at 6° from c": 0.55, "along b": 0.93, "at 6° from the normal to the bc plane": 1.7}, "electron_density_of_states_mass_mₑ": 0.88, "effective_density_of_conduction_states_at_300_K_per_cm3": 2.1e+19, "conduction_bottom_at": "Γ", "distance_to_the_next_conduction_band_eV": 0.23, "hole_mass_mₑ": 2.5, "hole_masses_by_direction_mₑ": {"at 4° from c": 2.1, "along b": 2.5, "at 4° from the normal to the bc plane": 3.2}, "hole_density_of_states_mass_mₑ": 2.0, "effective_density_of_valence_states_at_300_K_per_cm3": 7.4e+19, "valence_top_at": "Γ", "distance_to_the_next_valence_band_eV": 0.26}, "ground_state": {"method": "r²SCAN+rVV10", "program": "dft", "energy_above_hull_meV_per_atom": 10, "magnetic_order": "none"}, "run_times": {"this_property": ["r²SCAN+rVV10 single point with band energies, 5 runs (20 atoms, 18 k-points): from 7 s (bands at 28 k-points) to 41 s (bands at 320 k-points) on 16 vCPUs (AMD EPYC), summing to 2.2 min.", "BoltzTraP2, band interpolation and Boltzmann transport (20 atoms, 5 bands, 435 irreducible k-points): 4 s on 4 vCPUs (AMD EPYC).", "Together these used 35 vCPU-minutes."]}}